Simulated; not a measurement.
{"film": "WSi2", "face": "tetragonal WSi₂(112)", "precursor": "WOCl4", "co_reactants": ["SiHCl3", "H2"], "about": "A calculated cycle of thermal atomic layer deposition (ALD), in growth on one face of the film itself, so it says nothing of nucleation on another material. Its values are calculated, and use a measurement only where they say so. The precursor and the process may never have been tried, and volatility wasn't calculated. * marks an adsorbed species, (g) a gas and (s) a solid. Formulas show which atoms are joined, and no multiple bonds.", "caveat": "In rev-vdW-DF2's tests of this slab with Cl, CO and an adatom, a finer k-mesh than the energies' moved an energy of adsorption by up to 0.005 eV (0.3%), a wider cell (where the site was the same) by 0.04 eV (2.4%), and more held layers by 0.09 eV (5.5%), where the percentages are of those energies' mean size. Its outer atoms shift off their symmetric places, in patterns that lie within 0.02 eV a cell of one another. The film is taken to be this form of the crystal, though it may grow in another, or be amorphous.", "series": ["Thermal ALD on tetragonal WSi₂(112) with SiHCl3 and then H2, in which the metal's precursor changes", "Thermal ALD on tetragonal WSi₂(112) from WOCl4, in which the co-reactant changes", "Thermal ALD from WOCl4 and SiHCl3 and then H2, in which the film or its face changes"], "conditions": "WOCl4 at 10 Pa for 2 s, then SiHCl3 at 100 Pa for 10 s, then H2 at 100 Pa for 10 s, each followed by 5 s in vacuum.", "method": {"slab": "The slab was cut from the crystal at rev-vdW-DF2's lattice (a = 3.226, c = 7.858 Å), and is 8.4 Å thick, with its lowest 57% of atoms held and Si outermost. In rev-vdW-DF2 it had the lowest surface energy of 19 endings of 9 low-index faces that aren't polar, each in its smallest cell, at chemical potentials midway between those of the film's equilibria with its two neighbouring solids.", "dft": "Plane-wave PAW DFT in our DFT code. Each adsorbed fragment and each step was calculated alone on a slab about 11 to 14 Å wide. Learned potentials proposed poses and paths, and rev-vdW-DF2 gave the structures and the adsorbates' harmonic vibrations. r²SCAN+rVV10, optB88-vdW and RPBE are single points on those. optB88-vdW is close kin to rev-vdW-DF2, so their agreement shows little. RPBE has no dispersion, and can leave a molecule unbound on those structures, which acts as a false barrier to its landing, so its kinetics means little for bulky precursors.", "network": "The steps were listed by rule: the loss of each ligand, the scissions of small fragments, chosen transfers of H and of ligands, and the ways to volatile products. A step outside that list may be faster. A metal complex or silane that any of our cycles doses is taken only in the pose in which it lands, even where a step makes it on the face. Some have a form that is lower by 0.2 to about 2 eV, so such a step can be far too slow.", "rates": "Harmonic transition-state theory, on the adsorbates' own modes less a saddle's lowest, with those under 50 cm⁻¹ raised to that, and ideal gases with their full entropy. There's no tunnelling, and equivalent paths count once. Diffusion and a molecule's landing in its adsorbed state are assumed to have no barrier. An atom joins or leaves a solid, with no barrier, as a bare adatom. On a flat face a lone one usually lies well above the solid, so the last ligand may leave more easily at a real step or island. A metal atom can also do so with one of the face's O, as at a kink, and in a further run with one halogen. Either can give etching, which may or may not be real. Where DFT's layers of a compound film's own elements, or of Al or Zn, gather into islands, atoms also pass straight between those and the solids, which can speed etching as well as growth, though a step's values are a lone adatom's. Other atoms first have to leave theirs.", "simulation": "Our own mean-field rate equations, with 15 sites a nm² and nothing fitted to measurements, ran from the clean face for up to 100 cycles. Residues can go on building up for thousands, so even a growth that isn't marked as still changing may later fall, or stop. By-products never return, one with a metal, Si or B but no C or H leaves no faster than its vapour pressure in that functional allows (where it isn't also a reactant, and the calculated solids and 100 Pa of O2 can make it up; RPBE's is often many powers of ten above the others', and can give false etching), and the face keeps its structure. In a cycle, residues stay on top and block the face, and a solid that their chemical potentials favour is only noted. The precursor was also run by itself, on the steps that all its cycles on this face share, and once more with its metal's carbides, nitrides, oxides and phosphides free to grow and one atomic layer of the film within reach. Any carbon of its own can also become graphite, with no barrier, in a third such run, and in no other. In those three its own O, and its N except on a nitride, are crowded as its other fragments are. No other solid has a surface of its own, so the model can miss the growth of an oxide that ends a real window. The cycles ended sooner only where they repeated exactly, or were very slow to integrate. Any others are marked as still changing if their deposit varied by over 5% plus 0.005 atoms a nm² in the last 30, unless they swing. A swing's mean can depend on the time steps. The metal and each calculated compound of the film's two elements can grow, with no barrier to nucleation or to mixing, though a bare metal atom reaches a compound only through its pure solid, and one atomic layer of the earlier film can react in each cycle, or in the whole of a reactant's run by itself. Many windows rest on that depth. Si or B that nothing takes up stays adsorbed, so its dose limits itself by assumption. Bare foreign adatoms that are under 1e-20 a site name no solid, unless the face also holds islands of them, or bare carbon chains.", "crowding": "A fragment's binding weakens as in DFT's layers of it, or of one with the same two or more atoms other than H, and steeply beyond the densest, which a small cell can make too sharp for a large ligand. Any other, and NH3, is raised by the layer's spreading pressure times its van der Waals footprint, and if it's volatile by at most its binding. Any attraction in DFT's layers is left out, unless single atoms gather into islands. A gas with a calculated vapour pressure counts as volatile above 1e-4 Pa, a sharp switch that can itself start or stop the growth. Only this cycle's own layers lend their curves, so another cycle on this face may crowd the same fragment differently. A molecule that may lie on top of the layer takes almost no room, so one that evaporates slowly can pile up past a layer. A metal complex's saddle is raised as its reactants are, and any other by the mean of its two sides. There are no hydrogen bonds between unlike species, so NH3 and H2O are hindered too much. In 5678 of our rev-vdW-DF2 calculations of a fragment or a saddle in a layer of another, made after this rule was chosen, the mean rise was 0.52 eV, and 0.80 eV by this rule, whose mean error was 0.50 eV (77% of the rises' mean size). 40% of those layers were of O, CO, Cl or F, and 75% on pure metals. A full layer can jam, since a step's products need their whole size in it, which can give a false lack of growth. Growth can be very sensitive to those sizes: making one residue 7% smaller cut one cycle's a hundredfold, and giving fragments that differ only in H their own sizes, in place of one, moved some onsets by over 200 K, in several functionals alike. The model also assumes that H crowds only H, that bare metal atoms crowd only each other, that a co-reactant's own O, N, halogen, Si, B, Al or Zn species crowd only each other (but for O beside a halide or oxide precursor), and that all the rest crowd each other. In DFT's layers those groups do crowd each other. The assumption stands in for a real layer's defects and for reactions on top of it, so the groups' amounts can add up to more than a real face holds. One further run has a single group."}, "checks_against_measurements": ["This model missed our pass mark against published processes (70% of each outcome right, and temperatures within 50 K, better than guessing their median and 75% in order). So did an earlier version, whose cases guided its changes. It ran at its own doses, on flat faces, and is fitted to no case, but wasn't built blind to any. Growth counted, self-limited or not, at any temperature that the paper tried, unless one foreign solid stayed favoured. The figures are rev-vdW-DF2's. Its new cases are too few for a pass. Of 6 processes that grew the metal, it grew it in 3, but all of those are just old cases with one more dose. In 6 that grew an oxide or a nitride, it grew no metal, but nothing else either. For 7 precursors, its temperatures of decomposition were a mean 219 K from the published ones (42% of the absolute temperature; +162 K with its sign), or 120 K (23%; +40 K) if their carbon can become graphite, against 85 K for guessing their median. Many of the published ones are only upper bounds, and one is disputed. On the old cases, which are no test of the changes, it grew the metal in 19 of the 24 that did (RPBE in 4, and rev-vdW-DF2 in 2 if every adsorbate crowds every other), and wrongly in 3 of the 11 that didn't. It was off by 78 K (16%; +58 K) in 18 lowest reported temperatures of growth, against 47 K for guessing, and by 267 K (50%; +255 K) in 8 of decomposition, or 126 K (24%; +37 K) with graphite, against 86 K. Temperatures outside 50 to 650 °C count as those ends, and without graphite 9 of the 15 precursors didn't decompose below 650 °C. Most of the processes that grew the metal burn the ligands of Ru, Rh or Ir, and none confirms the model's growth from a chloride, or of a silicide or an aluminide.", "Against the tabulated enthalpies of 26 whole reactions of 12 precursors (halides, carbonyls and RuO₄), for each molecule of precursor, the mean absolute error was 1.57 eV (47% of the mean size) in rev-vdW-DF2, 1.59 (47%) in r²SCAN+rVV10, 1.94 (57%) in optB88-vdW and 1.76 (52%) in RPBE. Every one was too far uphill in every method, so the methods' spread doesn't show this error. VASP repeated three of them in all but RPBE, and was a further 0.05 to 0.36 eV uphill (2% to 13% of the error). In rev-vdW-DF2, 93 differences between them of over 0.3 eV (5.1 on average) were 15% off, and 95% had the right sign. So rev-vdW-DF2 missed our pass mark (0.5 eV and 15%). For 3 that burn two precursors' ligands, the mean absolute error was 5.53 eV (8.9% of the mean size) in rev-vdW-DF2, 4.46 (7.1%) in r²SCAN+rVV10, 5.67 (9.1%) in optB88-vdW and 4.88 (7.8%) in RPBE. So rev-vdW-DF2 missed our pass mark (the same).", "Against 15 barriers of small molecules on Ru, Rh, Ir and NiAl, derived from measurements (three are those of functionals that match molecular beams, one of them RPBE), the mean absolute error was 0.41 eV (46% of the mean size) in rev-vdW-DF2, 0.50 (55%) in r²SCAN+rVV10, 0.35 (39%) in optB88-vdW and 0.16 (18%) in RPBE. On average rev-vdW-DF2 put the 7 from the gas 0.56 eV (77%) too low, the 5 splittings on the surface 0.29 eV (31%) too low and the 3 recombinations 0.28 eV (22%) too high. In rev-vdW-DF2, 29 differences between them of over 0.2 eV (0.87 on average) were 58% off, and 86% had the right sign. So rev-vdW-DF2 missed our pass mark (0.2 eV and 25%, with differences under 50% off and 85% right in sign). RPBE met it. Trends between faces are barely tested. No measured case had a halogen, a precursor or a large ligand, or was on Mo or a silicide.", "Against 9 binding energies of H, O and small molecules on Ru, Rh and Ir, derived from measurements, the mean absolute error was 0.33 eV (29% of the mean size) in rev-vdW-DF2, 0.49 (43%) in r²SCAN+rVV10, 0.33 (29%) in optB88-vdW and 0.29 (25%) in RPBE. In rev-vdW-DF2, all of them were too strong. RPBE's error is mostly that of NH₃ and two alkanes, which it binds too weakly or not at all. In rev-vdW-DF2, 7 differences between them of over 0.2 eV (0.61 on average) were 25% off, and 100% had the right sign. So rev-vdW-DF2 missed our pass mark (0.2 eV and 25%, with differences under 50% off and 85% right in sign). Trends between faces are barely tested. No measured case had a halogen, a precursor or a large ligand, or was on Mo or a compound."], "this_network": {"fragments": 47, "steps": {"with a saddle": 66, "with no saddle on their lowest proposed path": 4, "with an estimated top": 3, "dropped, since a fragment of theirs falls apart by itself": 2}, "layers": 9}, "how_steps_are_given": "Each functional's list is the reaction energy and the barrier (electronic, in eV), and log10 of the rate constant per second at 200, 300 and 400 °C. All are for the bare face, and count from reactants that lie apart, so crowding changes them. A rate is the constant times each reactant's coverage, and a landing's is for one site at its dose's pressure. The bonds and the prefactor are rev-vdW-DF2's, and the prefactor goes with the electronic barrier at 300 °C. The lists of fastest steps rank only scissions, chosen transfers and desorption, and not additions or most other reverse steps, which may be faster.", "cycle": {"simulation": "rev-vdW-DF2's at 400 °C", "outcome": "etching", "route": "A closed route for one unit of film, which doesn't run at any useful rate. It's pieced together from the commonest steps in any of that simulation's cycles, with a preference for taking up a co-reactant and for ordinary by-products. On balance this route takes up no H2.", "net": {"reaction": "WOCl4(g) + 7 SiHCl3(g) → WSi2(s) + 4 SiCl4(g) + SiCl3OH(g) + 6 HCl(g)", "electronic energy, and free energy at 200, 300 and 400 °C with each gas at 1 bar, in eV": {"rev-vdW-DF2": [1.0, -0.45, -0.75], "r²SCAN+rVV10": [0.84, -0.62, -0.92, -1.22], "optB88-vdW": [1.83, 0.37, 0.07, -0.23], "RPBE": [1.45, 0.0, -0.3, -0.6]}, "by_other_methods": {"about": "Enthalpy at 298 K, partly from measurement. The gases and the solid's free atoms are in each method, in Gaussians, with rev-vdW-DF2's vibrations. The atoms condense by their elements' measured enthalpies of sublimation (CRC Handbook, 2000), and a compound forms from its elements in rev-vdW-DF2. It has no spin–orbit coupling, whose lowering of a heavy atom would put deposition further downhill. No rate or simulation uses it. Against the tabulated enthalpies of 12 reductions of gaseous halides and oxides by H₂, the mean absolute error was 0.46 eV (20% of the mean size) in ωB97M-V, 0.55 (23%) in ωB97M(2) and 0.35 (15%) in CCSD(T). So ωB97M-V missed our pass mark (0.5 eV and 15%). On the 26 reactions by which the slabs' methods were checked, the mean absolute error was 0.72 eV (21% of the mean size) in ωB97M-V, 0.85 (25%) in ωB97M(2) and 0.32 (9.4%) in CCSD(T). On the 3 that burn ligands, the mean absolute error was 1.68 eV (2.7% of the mean size) in ωB97M-V, 1.68 (2.7%) in ωB97M(2) and 0.32 (2.1%) in CCSD(T) (on the 1 that gave a value). No scored case had Rh or Ir.", "enthalpy_at_25_°C_eV": {"CCSD(T)": -0.12, "ωB97M-V": -0.31, "ωB97M(2)": 0.47}}}, "doses": [{"dose": "WOCl4", "sum": "1/2 WSi2(s) + WOCl4(g) → 3/2 W(s) + SiCl4(g) + O*", "steps": [{"step": "WOCl4(g) → WOCl4*", "rev-vdW-DF2": [-2.32, 0.0, 3.6, 3.6, 3.6], "r²SCAN+rVV10": [-2.55, 0.0, 3.6, 3.6, 3.6], "optB88-vdW": [-2.41, 0.0, 3.6, 3.6, 3.6], "RPBE": [-0.83, 0.0, 3.6, 3.6, 3.6]}, {"step": "WOCl4* → WOCl3* + Cl*", "rev-vdW-DF2": [-1.2, 0.36, 8.6, 9.3, 9.8], "r²SCAN+rVV10": [-1.39, 0.26, 9.7, 10.2, 10.5], "optB88-vdW": [-1.09, 0.34, 8.8, 9.4, 9.9], "RPBE": [0.36, 8.7, 9.3, 9.8], "bonds_at_the_saddle": "W–Cl 3.79 Å", "log10_prefactor": 12.5}, {"step": "WOCl3* → WOCl2* + Cl*", "rev-vdW-DF2": [-0.8, 0.05, 12.4, 12.5, 12.5], "r²SCAN+rVV10": [-1.02, 0.0, 13.0, 13.1, 13.1], "optB88-vdW": [-0.74, 0.1, 11.9, 12.0, 12.2], "RPBE": [-1.02, 0.05, 12.4, 12.5, 12.6], "bonds_at_the_saddle": "W–Cl 2.89 Å", "log10_prefactor": 13.0}, {"step": "WOCl2* → WOCl* + Cl*", "rev-vdW-DF2": [-1.01, 0.1, 11.6, 11.8, 12.0], "r²SCAN+rVV10": [-1.03, 0.1, 11.6, 11.8, 12.0], "optB88-vdW": [-1.03, 0.07, 12.0, 12.1, 12.2], "RPBE": [-1.34, 0.02, 12.5, 12.6, 12.6], "bonds_at_the_saddle": "W–Cl 3.07 Å", "log10_prefactor": 12.7}, {"step": "WOCl* → WO* + Cl*", "rev-vdW-DF2": [0.09, 0.54, 6.5, 7.5, 8.2], "r²SCAN+rVV10": [0.19, 0.59, 6.0, 7.1, 7.9], "optB88-vdW": [0.1, 0.56, 6.4, 7.4, 8.1], "RPBE": [-0.16, 0.54, 6.6, 7.6, 8.3], "bonds_at_the_saddle": "W–Cl 3.04 Å", "log10_prefactor": 12.3}, {"step": "WO* → W(s) + O*, as at a kink, with no saddle by assumption", "reaction_energy_eV": {"rev-vdW-DF2": -0.54, "r²SCAN+rVV10": -0.7, "optB88-vdW": -0.56, "RPBE": -0.1}}, {"step": "1/2 WSi2(s) → 1/2 W(s) + Si*", "reaction_energy_eV": {"rev-vdW-DF2": 0.52, "r²SCAN+rVV10": 0.62, "optB88-vdW": 0.48, "RPBE": 0.51}}, {"step": "Cl* + Si* → SiCl*", "rev-vdW-DF2": [0.58, 0.9, 2.6, 4.3, 5.5], "r²SCAN+rVV10": [0.56, 0.95, 2.1, 3.9, 5.1], "optB88-vdW": [0.51, 0.86, 3.1, 4.7, 5.8], "RPBE": [0.59, 0.98, 1.8, 3.6, 4.9], "bonds_at_the_saddle": "Si–Cl 2.27 Å", "log10_prefactor": 12.2}, {"step": "SiCl* + Cl* → SiCl2*", "rev-vdW-DF2": [0.26, 0.55, 6.5, 7.6, 8.3], "r²SCAN+rVV10": [0.29, 0.65, 5.5, 6.7, 7.5], "optB88-vdW": [0.25, 0.57, 6.3, 7.4, 8.1], "RPBE": [0.37, 0.7, 5.0, 6.3, 7.2], "bonds_at_the_saddle": "Cl–Si 2.30 Å", "log10_prefactor": 12.4}, {"step": "SiCl2* + Cl* → SiCl3*", "rev-vdW-DF2": [0.4, 0.62, 5.8, 6.9, 7.7], "r²SCAN+rVV10": [0.46, 0.72, 4.8, 6.1, 7.0], "optB88-vdW": [0.33, 0.67, 5.2, 6.5, 7.4], "RPBE": [0.19, 0.81, 3.8, 5.3, 6.3], "bonds_at_the_saddle": "Si–Cl 2.60 Å", "log10_prefactor": 12.4}, {"step": "SiCl3* + Cl* → SiCl4*", "rev-vdW-DF2": [1.52, 1.95, -8.5, -4.9, -2.3], "r²SCAN+rVV10": [1.64, 2.19, -11.0, -6.9, -4.1], "optB88-vdW": [1.52, 1.95, -8.5, -4.9, -2.3], "RPBE": [1.43, 2.19, -10.9, -6.9, -4.0], "bonds_at_the_saddle": "Cl–Si 2.20 Å", "log10_prefactor": 12.3}, {"step": "SiCl4* → SiCl4(g)", "rev-vdW-DF2": [0.41, 0.41, 11.9, 12.5, 12.9], "r²SCAN+rVV10": [0.43, 0.43, 11.8, 12.4, 12.7], "optB88-vdW": [0.52, 0.52, 10.8, 11.6, 12.1], "RPBE": [-0.23, 0.0, 13.0, 13.1, 13.1], "log10_prefactor": 16.1}]}, {"dose": "SiHCl3", "sum": "3/2 W(s) + 7 SiHCl3(g) + O* → 3/2 WSi2(s) + 3 SiCl4(g) + SiCl3OH(g) + 6 HCl(g)", "steps": [{"step": "SiHCl3(g) → SiHCl3*", "times": "7", "rev-vdW-DF2": [-0.4, 0.0, 4.8, 4.8, 4.8], "r²SCAN+rVV10": [-0.41, 0.0, 4.8, 4.8, 4.8], "optB88-vdW": [-0.5, 0.0, 4.8, 4.8, 4.8], "RPBE": [0.22, 0.22, -1.1, -0.4, 0.1]}, {"step": "SiHCl3* → SiCl3* + H*", "times": "7", "rev-vdW-DF2": [-1.3, 0.46, 7.7, 8.4, 8.9], "r²SCAN+rVV10": [-1.46, 0.52, 7.0, 7.8, 8.5], "optB88-vdW": [-1.28, 0.51, 7.1, 7.9, 8.5], "RPBE": [-1.26, 0.64, 5.7, 6.8, 7.6], "bonds_at_the_saddle": "Si–H 1.60 Å", "log10_prefactor": 12.4}, {"step": "SiCl3* → SiCl2* + Cl*", "times": "3", "rev-vdW-DF2": [-0.4, 0.23, 10.1, 10.4, 10.7], "r²SCAN+rVV10": [-0.46, 0.26, 9.7, 10.2, 10.5], "optB88-vdW": [-0.33, 0.35, 8.8, 9.4, 9.8], "RPBE": [-0.19, 0.62, 5.8, 7.0, 7.8], "bonds_at_the_saddle": "Si–Cl 2.60 Å", "log10_prefactor": 12.4}, {"step": "SiCl2* → SiCl* + Cl*", "times": "3", "rev-vdW-DF2": [-0.26, 0.29, 9.4, 10.0, 10.4], "r²SCAN+rVV10": [-0.29, 0.36, 8.8, 9.4, 9.9], "optB88-vdW": [-0.25, 0.33, 9.1, 9.7, 10.1], "RPBE": [-0.37, 0.32, 9.1, 9.7, 10.1], "bonds_at_the_saddle": "Cl–Si 2.30 Å", "log10_prefactor": 12.6}, {"step": "SiCl* → Cl* + Si*", "times": "3", "rev-vdW-DF2": [-0.58, 0.32, 9.2, 9.8, 10.2], "r²SCAN+rVV10": [-0.56, 0.39, 8.5, 9.2, 9.7], "optB88-vdW": [-0.51, 0.35, 9.0, 9.6, 10.0], "RPBE": [-0.59, 0.38, 8.6, 9.3, 9.8], "bonds_at_the_saddle": "Si–Cl 2.27 Å", "log10_prefactor": 12.6}, {"step": "SiCl3* + Cl* → SiCl4*", "times": "3", "values": "as above"}, {"step": "SiCl4* → SiCl4(g)", "times": "3", "values": "as above"}, {"step": "Cl* + H* → HCl*", "times": "6", "rev-vdW-DF2": [1.84, 2.05, -8.0, -4.3, -1.7], "r²SCAN+rVV10": [2.06, 2.28, -10.4, -6.3, -3.4], "optB88-vdW": [1.88, 2.12, -8.8, -5.0, -2.3], "RPBE": [1.83, 2.1, -8.6, -4.8, -2.1], "bonds_at_the_saddle": "Cl–H 1.46 Å", "log10_prefactor": 13.7}, {"step": "HCl* → HCl(g)", "times": "6", "rev-vdW-DF2": [0.27, 0.27, 11.5, 11.9, 12.1], "r²SCAN+rVV10": [0.29, 0.29, 11.3, 11.7, 12.0], "optB88-vdW": [0.3, 0.3, 11.2, 11.6, 11.9], "RPBE": [-0.02, 0.0, 13.0, 13.1, 13.1], "log10_prefactor": 14.2}, {"step": "1/2 W(s) + Si* → 1/2 WSi2(s)", "times": "3", "reaction_energy_eV": {"rev-vdW-DF2": -0.52, "r²SCAN+rVV10": -0.62, "optB88-vdW": -0.48, "RPBE": -0.51}}, {"step": "H* + O* → OH*", "rev-vdW-DF2": [0.13, 1.55, -2.8, 0.0, 1.9], "r²SCAN+rVV10": [0.21, 1.77, -5.1, -1.9, 0.3], "optB88-vdW": [0.19, 1.63, -3.6, -0.7, 1.4], "RPBE": [-0.07, 1.6, -3.3, -0.5, 1.6], "bonds_at_the_saddle": "O–H 1.28 Å", "log10_prefactor": 13.6}, {"step": "SiCl3* + OH* → SiCl3OH*", "rev-vdW-DF2": [1.12, 1.76, -6.4, -3.1, -0.8], "r²SCAN+rVV10": [1.19, 1.99, -8.9, -5.2, -2.6], "optB88-vdW": [1.13, 1.76, -6.4, -3.1, -0.8], "RPBE": [1.09, 1.9, -7.9, -4.4, -1.9], "bonds_at_the_saddle": "O–Si 1.70 Å", "log10_prefactor": 12.3}, {"step": "SiCl3OH* → SiCl3OH(g)", "rev-vdW-DF2": [0.54, 0.54, 11.7, 12.6, 13.1], "r²SCAN+rVV10": [0.59, 0.59, 11.1, 12.1, 12.7], "optB88-vdW": [0.63, 0.63, 10.8, 11.8, 12.4], "RPBE": [-0.12, 0.0, 13.0, 13.1, 13.1], "log10_prefactor": 17.3}]}]}, "competing_reactions": {"fastest_steps_of_each_reactant_and_ligand": {"WOCl4*": [{"step": "WOCl4* → WOCl3* + Cl*", "values": "as above"}, {"step": "WOCl4* + Si* → WOCl3* + SiCl*", "rev-vdW-DF2": [-0.62, 0.46, 7.1, 8.0, 8.6], "r²SCAN+rVV10": [-0.84, 0.48, 7.0, 7.9, 8.5], "optB88-vdW": [-0.58, 0.56, 6.1, 7.1, 7.9], "RPBE": [-0.45, 0.6, 5.7, 6.8, 7.6], "bonds_at_the_saddle": "W–Cl 2.50 Å, Cl–Si 2.37 Å", "log10_prefactor": 12.1}, {"step": "WOCl4* → WCl2* + 2 Cl* + O*", "note": "No minimum was found for WCl4*, whose pieces stand for it.", "rev-vdW-DF2": [-2.58, 1.7, 3.6, 5.0], "r²SCAN+rVV10": [-3.05, 0.97, 2.5, 4.3, 5.6], "optB88-vdW": [-2.43, 1.13, 0.8, 2.9, 4.3], "RPBE": [-2.8, 1.24, -0.3, 1.9, 3.6], "bonds_at_the_saddle": "W–O 2.21 Å", "log10_prefactor": 12.8}, {"step": "WOCl4* → WOCl4(g)", "rev-vdW-DF2": [2.32, 2.32, -6.5, -2.4, 0.5], "r²SCAN+rVV10": [2.55, 2.55, -9.0, -4.4, -1.3], "optB88-vdW": [2.41, 2.41, -7.5, -3.2, -0.2], "RPBE": [0.83, 0.83, 9.4, 10.8, 11.7], "log10_prefactor": 18.0}], "SiHCl3*": [{"step": "SiHCl3* → SiHCl3(g)", "rev-vdW-DF2": [0.4, 0.4, 12.3, 12.8, 13.1], "r²SCAN+rVV10": [0.41, 0.41, 12.1, 12.7, 13.1], "optB88-vdW": [0.5, 0.5, 11.2, 11.9, 12.4], "RPBE": [-0.22, 0.0, 13.0, 13.1, 13.1], "log10_prefactor": 16.3}, {"step": "SiHCl3* → SiCl3* + H*", "values": "as above"}, {"step": "SiHCl3* → SiHCl2* + Cl*", "rev-vdW-DF2": [-1.37, 0.53, 6.5, 7.4, 8.1], "r²SCAN+rVV10": [-1.5, 0.63, 5.4, 6.6, 7.4], "optB88-vdW": [-1.35, 0.56, 6.1, 7.1, 7.9], "RPBE": [-1.32, 0.67, 5.0, 6.2, 7.1], "bonds_at_the_saddle": "Si–Cl 2.20 Å", "log10_prefactor": 12.1}], "H2*": [{"step": "H2* → H2(g)", "rev-vdW-DF2": [0.06, 0.06, 11.3, 11.2, 11.2], "r²SCAN+rVV10": [0.06, 0.06, 11.4, 11.3, 11.2], "optB88-vdW": [0.08, 0.08, 11.1, 11.1, 11.1], "RPBE": [-0.02, 0.0, 12.2, 12.0, 11.8], "log10_prefactor": 11.8}, {"step": "H2* → 2 H*", "rev-vdW-DF2": [-1.08, 0.65, 3.4, 4.4, 5.1], "r²SCAN+rVV10": [-1.31, 0.6, 3.8, 4.8, 5.4], "optB88-vdW": [-1.08, 0.72, 2.7, 3.8, 4.6], "RPBE": [-1.06, 0.73, 2.5, 3.7, 4.5], "bonds_at_the_saddle": "H–H 0.95 Å", "log10_prefactor": 10.1}, {"step": "H2* + O* → OH* + H*", "rev-vdW-DF2": [-0.95, 0.72, 2.0, 3.2, 4.1], "r²SCAN+rVV10": [-1.1, 0.71, 2.1, 3.3, 4.2], "optB88-vdW": [-0.89, 0.81, 1.1, 2.5, 3.5], "RPBE": [-1.13, 0.83, 0.9, 2.3, 3.3], "bonds_at_the_saddle": "H–H 0.95 Å, H–O 1.34 Å", "log10_prefactor": 9.6}]}, "the_precursor_alone": {"about": "One dose and purge of the precursor on the clean face at 400 °C, in rev-vdW-DF2's simulation.", "gases_given_off_less_taken_up_per_nm2": {"WOCl4(g)": -18, "WOCl3(g)": 13, "SiCl2(g)": 6.7, "SiCl4(g)": 3.3, "WCl4(g)": 0.6, "WO2Cl2(g)": 0.48}, "left_on_each_nm2": {"O*": 4.2, "Cl*": 3.6}, "doubt": "For its gases to leave at 400 °C, the model's crowding has to weaken their binding: WCl4's by at least 2.9 eV. On a real face they may stay, or react in another way.", "one_of_its_routes": "WOCl4(g) → WOCl3(g) + Cl*", "steps": [{"step": "WOCl4(g) → WOCl4*", "values": "as above"}, {"step": "WOCl4* → WOCl3* + Cl*", "values": "as above"}, {"step": "WOCl3* → WOCl3(g)", "rev-vdW-DF2": [3.08, 3.08, -12.4, -6.8, -3.0], "r²SCAN+rVV10": [3.3, 3.3, -14.7, -8.8, -4.6], "optB88-vdW": [3.04, 3.04, -11.9, -6.5, -2.7], "RPBE": [1.39, 1.39, 5.7, 8.1, 9.7], "log10_prefactor": 20.3}]}, "by_thermodynamics": {"about": "Each reactant's most favourable overall reaction by itself or with the film, whatever its rate, among the calculated solids and this network's gases, by rev-vdW-DF2's free energy at 300 °C.", "WOCl4": {"reaction": "3/4 WSi2(s) + WOCl4(g) → 1/2 SiO2(s) + 7/4 W(s) + SiCl4(g)", "electronic energy, and free energy at 200, 300 and 400 °C with each gas at 1 bar, in eV": {"rev-vdW-DF2": [-2.84, -2.66, -2.63, -2.59], "r²SCAN+rVV10": [-3.29, -3.11, -3.08, -3.04], "optB88-vdW": [-3.0, -2.83, -2.79, -2.76], "RPBE": [-2.39, -2.21, -2.18, -2.15]}, "agreement": "The functionals agree on the sign at 300 °C, where they differ by up to 0.90 eV, or 34% of its mean size."}, "SiHCl3": {"reaction": "SiHCl3(g) → 1/4 Si(s) + 3/4 SiCl4(g) + 1/2 H2(g)", "electronic energy, and free energy at 200, 300 and 400 °C with each gas at 1 bar, in eV": {"rev-vdW-DF2": [-0.01, -0.08, -0.09, -0.1], "r²SCAN+rVV10": [0.0, -0.07, -0.08, -0.09], "optB88-vdW": [0.0, -0.06, -0.07, -0.09], "RPBE": [0.08, 0.01, 0.0, -0.01]}, "agreement": "The functionals disagree on the sign at 300 °C, where they differ by up to 0.09 eV."}, "H2": "none"}, "decomposition_in_the_gas": {"method": "Single points in Gaussian bases in our DFT code, on PBE0-D3(BJ) structures, for the single steps that a search with the learned potential OrbMol-v2 found likeliest. Saddles have transition-state theory's rates, and bonds that break without one a ceiling, from rejoining at every collision. The rates are for 10 Pa of the vapour in 100 Pa of N2, and are forward ones alone, so less is lost where the products rejoin. Surfaces, chains and routes of several steps aren't counted, and can be far faster. Against 5 measured rates of silanes' and aluminium alkyls' eliminations at high pressure, the rates were off by a mean factor of 18.1 in ωB97M-V, 19.8 in PBE0-D3(BJ) and 86.0 in r²SCAN-D4. As free-energy barriers, in ωB97M-V, 8 differences between them of over 0.2 eV (0.68 on average) were 29% off, and 100% had the right sign. So ωB97M-V missed our pass mark (tenfold, with differences under 50% off and 85% right in sign). No transition metal's rate was checked, nor the slowing at low pressure. These rates aren't in the simulation.", "WOCl4": {"fastest_at_400_°C": "WOCl4 → WOCl3 + Cl", "log10 of a ceiling on the calculated channels' forward rate per second at 200, 300 and 400 °C": {"ωB97M-V": [-11.9, -7.3, -4.2], "PBE0-D3(BJ)": [-13.7, -8.6, -5.3], "r²SCAN-D4": [-15.8, -10.2, -6.5], "ωB97M(2)": [-13.5, -8.5, -5.1], "CCSD(T)": [-12.6, -7.8, -4.6]}}, "SiHCl3": {"fastest_at_400_°C": "SiHCl3 → SiCl2 + HCl", "log10 of the calculated channels' forward rate per second at 200, 300 and 400 °C": {"ωB97M-V": [-18.0, -12.5, -8.6], "PBE0-D3(BJ)": [-16.2, -11.0, -7.4], "r²SCAN-D4": [-15.6, -10.5, -7.0], "ωB97M(2)": [-18.8, -13.1, -9.2], "CCSD(T)": [-18.4, -12.8, -8.9]}}, "H2": {"fastest_at_400_°C": "H2 → 2 H", "log10 of a ceiling on the calculated channels' forward rate per second at 200, 300 and 400 °C": {"ωB97M-V": [-39.8, -31.6, -25.8], "PBE0-D3(BJ)": [-38.0, -30.1, -24.5], "r²SCAN-D4": [-39.4, -31.3, -25.6], "ωB97M(2)": [-39.8, -31.6, -25.8], "CCSD(T)": [-40.2, -31.9, -26.1]}}}}, "simulated_growth": {"about": "Simulated every 25 °C. Growth is the metal's atoms a nm² in the last cycle, and counts from 0.15. It's unlimited, as in chemical vapour deposition, if it's over 30 or if a dose of the precursor by itself still deposits over a quarter as much after 200 to 1,900 s of it, on the shared steps, which lack any traps or routes that this cycle's add. That deposit may then still be changing, by tenfold or more. What one reactant deposits otherwise is named at about that share, and etching is a net loss of the metal. Such rates assume an endless supply of gas. Self-limited growth needn't be saturated, since the cycle may clear the residues that stop a reactant by itself. A window is where growth is self-limited, the metal's share of the deposit is within 9 at.% of the film's, the precursor doesn't go on depositing with its residues, and no foreign solid is named. One is named only if it's favoured at the end of every dose (in unlimited growth, of the precursor's), among the elements and the incomplete set of compounds, nearly all binary, that were calculated. The face also has to hold over one atom a nm² of each of its foreign elements, even if only in whole ligands, so a solid may be favoured within a window too. Of several, the one that gains most for each of its atoms is named, though another may be more stable. Where the cycles swing, and no solid passes that test in all of them, one that passes it in over half of them is named. All four functionals put every checked deposition from a halide, a carbonyl or RuO4 too far uphill, by about half of its enthalpy's mean size, so a lack of growth, or etching, may be false even where they agree.", "doubt": "WOCl3 leaves as fast as its vapour pressure in the model allows at 150 °C in optB88-vdW. That rate is an upper bound, and the pressure can be several powers of ten off, so any etching, onset or end of growth there is unsure. Up to 400 °C the film is etched as WOCl3 in only some functionals (350 to 400 °C in rev-vdW-DF2; 375 to 400 °C in optB88-vdW), so that may be their error. Near or below the simulated amounts of O*, DFT's layers rebuild the face or react, so their saturation is unsure, and a real face may go on reacting.", "rev-vdW-DF2": {"outcomes": {"50 to 325 °C": "no growth of WSi2, with solid SiO2 favoured", "350 to 450 °C": "etching", "475 to 650 °C": "etching; a dose converts or removes nearly all of the main solid within reach, so the amounts may depend on that assumed depth"}, "°C": [100, 150, 200, 250, 300, 350, 400], "W in a cycle": [0, 0.01, 0, 0, -0.029, -0.34, -1.0], "Si in a cycle": [0, -0.026, -0.0089, 0, -0.057, -0.68, -2.1], "W from the precursor alone": [0.0052, 0, 0, 0, "etches all within reach", "etches all within reach", "etches all within reach"], "still_changing_in_the_last_cycle": "150 °C", "where_the_film_loses_almost_only_Si,_which_can't_last": "125 °C", "earlier_cycles_that_did_grow_where_the_last_doesn't,_if_ten_or_more": {"175 °C": 16}, "at_325_°C_where_the_cycles_give_no_growth": {"left_on_each_nm2": {"O*": 7.2, "Cl*": 2.0, "SiCl3*": 1.4, "H*": 1.3}}}, "r²SCAN+rVV10": {"outcomes": {"50 to 450 °C": "no growth of WSi2, with solid SiO2 favoured", "475 to 525 °C": "etching, with solid SiO2 favoured", "550 °C": "etching", "575 to 650 °C": "etching; a dose converts or removes nearly all of the main solid within reach, so the amounts may depend on that assumed depth"}, "°C": [100, 150, 200, 250, 300, 350, 400], "W in a cycle": [0, 0, 0, 0, 0, 0, 0], "Si in a cycle": [0, 0, -0.0052, -0.017, -0.059, 0, 0], "W from the precursor alone": [0, 0, 0, 0, 0, 0, -0.3], "still_changing_in_the_last_cycle": "275 to 300 °C", "where_the_film_loses_almost_only_Si,_which_can't_last": "200 to 250 °C", "where_the_layer_swings_from_cycle_to_cycle_so_that_the_last_ones'_mean_is_given": "550 to 650 °C", "at_400_°C_where_the_cycles_give_no_growth": {"left_on_each_nm2": {"O*": 16, "SiCl3*": 2.9, "H*": 1.1}, "most_limiting_step": "SiCl3* + Cl* → SiCl4*, in the dose and purge of SiHCl3. Its barrier on the bare face is 2.19 eV. Made ten times faster both ways, it raises the growth a few cycles later from -6.3e-05 to 0.00013, the most of 29 tried that pile up no residue. Over the last 20 of 200 more cycles the mean growth is 0.00014 with that haste, and -4.4e-05 without."}}, "optB88-vdW": {"outcomes": {"50 to 150 °C": "no growth of WSi2, with solid SiO2 favoured", "175 °C": "no growth of WSi2, with solid WCl2 favoured", "200 to 350 °C": "no growth of WSi2, with solid SiO2 favoured", "375 °C": "etching, with solid SiO2 favoured", "400 to 425 °C": "etching", "450 to 650 °C": "etching; a dose converts or removes nearly all of the main solid within reach, so the amounts may depend on that assumed depth"}, "°C": [100, 150, 200, 250, 300, 350, 400], "W in a cycle": [0, 0.053, 0, 0, 0, -0.035, -0.83], "Si in a cycle": [0, -0.1, 0, 0, 0, -0.071, -1.7], "W from the precursor alone": [0, 0.013, 0, 0, 0, "etches all within reach", "etches all within reach"], "still_changing_in_the_last_cycle": "150 °C", "at_350_°C_where_the_cycles_give_no_growth": {"left_on_each_nm2": {"O*": 12, "H*": 1.4, "SiCl3*": 0.98, "Cl*": 0.23}}}, "RPBE": {"outcomes": {"50 to 325 °C": "no growth of WSi2, with solid SiO2 favoured", "350 to 500 °C": "no growth of WSi2", "525 to 650 °C": "self-limited growth, off the film's composition"}, "°C": [100, 150, 200, 250, 300, 350, 400], "W in a cycle": [0, 0, 0, 0, 0.026, 0, 0.017], "Si in a cycle": [0, 0, 0, -0.014, -0.07, 0, 0], "W from the precursor alone": [0, 0, 0, 0, 0.019, 0, -0.0064], "still_changing_in_the_last_cycle": "325 °C", "earlier_cycles_that_did_grow_where_the_last_doesn't,_if_ten_or_more": {"350 °C": 20, "375 °C": 22, "400 °C": 16}, "at_400_°C_where_the_cycles_give_no_growth": {"left_on_each_nm2": {"O*": 6.3, "Cl*": 2.1, "H*": 0.41}, "most_limiting_step": "The face is still slowly filling with O, of which the doses remove less than they bring."}}, "rev-vdW-DF2, if every adsorbate crowds every other": {"50 to 250 °C": "no growth of WSi2, with solid SiO2 favoured", "275 °C": "no growth of WSi2", "300 to 425 °C": "etching", "450 to 650 °C": "etching; a dose converts or removes nearly all of the main solid within reach, so the amounts may depend on that assumed depth"}, "rev-vdW-DF2, if a metal atom can join or leave the film with one halogen, as at a kink": {"50 to 325 °C": "no growth of WSi2, with solid SiO2 favoured", "350 to 450 °C": "etching", "475 to 650 °C": "etching; a dose converts or removes nearly all of the main solid within reach, so the amounts may depend on that assumed depth"}}, "one_simulated_cycle": {"about": "Cycle 30 of rev-vdW-DF2's simulation at 400 °C, on each nm². Only the largest amounts are given.", "doses": [{"dose": "WOCl4", "gases_given_off_less_taken_up": {"WOCl4(g)": -14, "WOCl3(g)": 14, "SiCl4(g)": 2.1, "WCl4(g)": 1.3, "WO2Cl2(g)": 0.23, "HCl(g)": 0.2}, "left_after_its_purge": {"Cl*": 4.5, "O*": 2.2, "WCl3*": 0.12}, "change_in_solids": {"WSi2(s)": -1.0, "W(s)": -0.13}}, {"dose": "SiHCl3", "gases_given_off_less_taken_up": {"SiHCl3(g)": -37, "SiCl2(g)": 22, "SiCl4(g)": 15, "H2(g)": 14, "HCl(g)": 8.1}, "left_after_its_purge": {"Cl*": 4.0, "O*": 2.2, "H*": 0.13}, "change_in_solids": {"W(s)": 0.13}}, {"dose": "H2", "gases_given_off_less_taken_up": {"HCl(g)": 0.42, "H2(g)": -0.25}, "left_after_its_purge": {"Cl*": 3.5, "O*": 2.2, "H*": 0.2}, "change_in_solids": {}}]}, "simulated_window_up_to_400_°C": {"rev-vdW-DF2": "none", "r²SCAN+rVV10": "none", "optB88-vdW": "none", "RPBE": "none", "agreement": "No functional has one.", "rev-vdW-DF2, if every adsorbate crowds every other": "none", "rev-vdW-DF2, if a metal atom can join or leave the film with one halogen, as at a kink": "none"}}